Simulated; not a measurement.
{"formula": "Rb5InI6", "space_group": "C2/m", "property": "orbital make-up of the electronic states", "method": {"name": "r²SCAN+rVV10, with Löwdin's projections of the states", "program": "our DFT code", "known_error": "In our tests on 61 crystals, our DFT code and VASP agreed within 0.05 eV on a centre and 1 point on a share nine times in ten, but another choice of orbitals often changes a share by 10 to 60% of itself, and typically moves a centre by 0.1 eV, or by 0.3 for an early metal's d and 0.7 for a metal's p."}, "notes": ["Our DFT code projects the states on free atoms' orbitals, made orthogonal by Löwdin's method, and our own script averages over energy, so counts and shares are approximate.", "A shell's centre is the mean energy of the middle 80% of its filled states, over all its element's atoms, and its marks are the means around their 10% and 90% points. Its count includes its share of the bonds, so a formally empty shell has one too.", "Energies are from the valence-band top, and states are counted down to −17 eV. A shell may have gaps between its marks, so its centre is a mean and needn't be a level. Weight in a distant band can pull a mark far out, and the centre too.", "The shares of the highest filled and the lowest empty state are means over any states that are degenerate with them. Those within 0.3 eV can differ, since a flatter band nearby can outweigh that state.", "The rest of the states lies in shells that aren't named, such as most elements' outer s, or in no orbital, as between the atoms. At the lowest empty state it is so large that the named shells are a poor description. Most metals' empty p shells aren't projected on, so their neighbours' counts and shares take in part of that weight.", "These states are calculated without spin–orbit coupling, which would split I 5p, In 5p and Rb 4p.", "The remaining notes are on the crystal's structure and ground state.", "The gap of a halide in r²SCAN+rVV10 is typically 25 to 35% too narrow, by our tests."], "values": {"filled_shells": {"Rb 4p": {"electrons_per_atom": 6.0, "centre_eV": -10.3, "lower_mark_eV": -10.4, "upper_mark_eV": -10.2}, "In 5s": {"electrons_per_atom": 2.0, "centre_eV": -2.45, "lower_mark_eV": -3.7, "upper_mark_eV": -0.1}, "In 5p": {"electrons_per_atom": 0.9, "centre_eV": null, "lower_mark_eV": null, "upper_mark_eV": -1.5}, "I 5p": {"electrons_per_atom": 5.7, "centre_eV": -1.43, "lower_mark_eV": -2.0, "upper_mark_eV": -1.1}}, "shares_within_0.3_eV_of_the_valence_band_top_percent": {"I 5p": 60, "In 5s": 36, "the rest": 4}, "shares_within_0.3_eV_of_the_conduction_band_bottom_percent": {"In 5p": 59, "I 5p": 9, "the rest": 32}, "shares_of_the_highest_filled_state_percent": {"I 5p": 62, "In 5s": 35, "the rest": 3}, "shares_of_the_lowest_empty_state_percent": {"In 5p": 49, "I 5p": 8, "the rest": 43}}, "structure": {"cell": {"a": 8.863, "b": 15.356, "c": 8.867, "beta": 109.48}, "sites": [["Rb", "2a", 0, 0, 0], ["Rb", "4g", 0, 0.3315, 0], ["Rb", "4h", 0, 0.1661, 0.5], ["In", "2d", 0, 0.5, 0.5], ["I", "4i", 0.2572, 0, 0.746], ["I", "8j", 0.2441, 0.3373, 0.7447]], "relaxed_in": "r²SCAN+rVV10", "starting_structure": "a calculated one from the Alexandria database"}, "ground_state": {"method": "r²SCAN+rVV10", "program": "our DFT code", "energy_above_hull_meV_per_atom": 15, "magnetic_order": "none"}, "notes_on_the_results": {"notes": ["Part of In 5p lies far down, among the s bands, which pull its lower mark down to −11.7 eV, and can pull its centre too, which comes out at −2.90 eV, so neither is given as a value.", "The highest energy at which Rb 4p holds most of the states is −10.08 eV, and the next band begins 6.40 eV above that."]}, "run_times": {"this_property": ["Our DFT code, r²SCAN+rVV10 single point with density of states (12 atoms, 48 k-points, 448-point k-mesh for the density of states): 81 s on 16 vCPUs (Intel Xeon)."]}}